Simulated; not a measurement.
{"formula": "KPI3", "space_group": "P-1", "property": "orbital make-up of the electronic states", "method": {"name": "r²SCAN+rVV10, with Löwdin's projections of the states", "program": "our DFT code", "known_error": "In our tests on 61 crystals, our DFT code and VASP agreed within 0.05 eV on a centre and 1 point on a share nine times in ten, but another choice of orbitals often changes a share by 10 to 60% of itself, and typically moves a centre by 0.1 eV, or by 0.3 for an early metal's d and 0.7 for a metal's p."}, "notes": ["Our DFT code projects the states on free atoms' orbitals, made orthogonal by Löwdin's method, and our own script averages over energy, so counts and shares are approximate.", "A shell's centre is the mean energy of the middle 80% of its filled states, over all its element's atoms, and its marks are the means around their 10% and 90% points. Its count includes its share of the bonds, so a formally empty shell has one too.", "Energies are from the valence-band top, and states are counted down to −17 eV. A shell may have gaps between its marks, so its centre is a mean and needn't be a level. Weight in a distant band can pull a mark far out, and the centre too.", "The shares of the highest filled and the lowest empty state are means over any states that are degenerate with them. Those within 0.3 eV can differ, since a flatter band nearby can outweigh that state.", "The rest of the states lies in shells that aren't named, such as most elements' outer s, or in no orbital, as between the atoms. Most metals' empty p shells aren't projected on, so their neighbours' counts and shares take in part of that weight.", "These states are calculated without spin–orbit coupling, which would split I 5p.", "The remaining notes are on the crystal's structure and ground state.", "The gap of a halide in r²SCAN+rVV10 is typically 25 to 35% too narrow, by our tests.", "With spin–orbit coupling a gap in r²SCAN+rVV10 is usually too narrow, so it needn't be nearer the real one than the gap without."], "caution": "The crystal's structure or ground state is in some doubt; see the notes after the results.", "values": {"filled_shells": {"K 3p": {"electrons_per_atom": 6.0, "centre_eV": -12.82, "lower_mark_eV": -12.9, "upper_mark_eV": -12.7}, "P 3p": {"electrons_per_atom": 3.1, "centre_eV": null, "lower_mark_eV": null, "upper_mark_eV": -0.5}, "I 5p": {"electrons_per_atom": 5.3, "centre_eV": -1.51, "lower_mark_eV": -3.9, "upper_mark_eV": -0.3}}, "shares_within_0.3_eV_of_the_valence_band_top_percent": {"I 5p": 85, "P 3p": 11, "the rest": 4}, "shares_within_0.3_eV_of_the_conduction_band_bottom_percent": {"I 5p": 49, "P 3p": 38, "the rest": 14}, "shares_of_the_highest_filled_state_percent": {"I 5p": 58, "P 3p": 32, "the rest": 10}, "shares_of_the_lowest_empty_state_percent": {"I 5p": 54, "P 3p": 32, "the rest": 15}}, "structure": {"cell": {"a": 4.859, "b": 6.818, "c": 12.496, "alpha": 76.75, "beta": 84.11, "gamma": 86.67}, "sites": [["K", "2i", 0.3128, 0.2002, 0.1093], ["P", "2i", 0.327, 0.9004, 0.5386], ["I", "2i", 0.186, 0.0838, 0.6898], ["I", "2i", 0.147, 0.7094, 0.0939], ["I", "2i", 0.3809, 0.3798, 0.3607]], "relaxed_in": "r²SCAN+rVV10", "starting_structure": "a calculated one from the Alexandria database"}, "ground_state": {"method": "r²SCAN+rVV10", "program": "our DFT code", "energy_above_hull_meV_per_atom": 43, "magnetic_order": "none"}, "notes_on_the_results": {"notes": ["Part of P 3p lies far down, among the s bands, which pull its lower mark down to −10.1 eV, and can pull its centre too, which comes out at −3.78 eV, so neither is given as a value.", "The highest energy at which K 3p holds most of the states is −12.71 eV, and the next band begins 0.10 eV above that.", "The remaining notes are on the crystal's structure and ground state.", "The crystal's relaxation moved far from the starting structure."]}, "run_times": {"this_property": ["Our DFT code, r²SCAN+rVV10 single point with density of states (10 atoms, 60 k-points, 540-point k-mesh for the density of states): 73 s on 16 vCPUs (Intel Xeon)."]}}